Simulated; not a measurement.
{"material": "amorphous Hf₅₁La₄₉ oxynitride with 11% N", "family": "amorphous high-κ oxides", "design": {"base": "Hf", "second": "La", "second_percent": 49, "third": null, "third_percent": 0, "fourth": null, "fourth_percent": 0, "nitrogen": 11}, "nominal_atomic_percent": {"Hf": 19.15, "La": 18.4, "N": 6.87, "O": 55.59}, "method": "One cell of this glass, which learned potentials quenched from the melt and DFT then relaxed. One cell's values scatter about the glass's. Springs kept the hot anions from pairing. So fast a quench leaves more disorder than a real glass has, and the composition may really crystallise or unmix. VASP then calculated the cells in r²SCAN+rVV10 at one k-point, without spin. A cell counts as relaxed if no force is over 0.15 eV/Å. A learned potential proposes how the ions follow a strain or a field, and directions in which it slides are pinned. That can leave one cell's modulus a fifth too high. The moduli are Voigt's averages, an upper bound. Neighbours are counted within 1.32 times the cation's usual distance to its three nearest anions, and their means are over the cations. The mean bond length averages each kind of bond's median. The formation energy is from the elements' crystals and molecules, whose runs had their own cutoff and k-meshes, with no correction. The electrons' responses are plain r²SCAN's. The spectrum is of independent electrons on a finer mesh, with the empty bands raised by HSE06's shift. Tauc's line is fitted where α is 30,000 to 200,000 per cm, and no gap is given where it ends well below the cells' lowest transitions. The index is at 633 nm, from ε∞ in a finite field, with that spectrum's dispersion.", "check_against_measurements": {"summary": "Against measurements on dense films and bulk glasses of oxides and oxynitrides, this method's mean error, and its root-mean-square error in a change, were: density 1% low and 5% (45 cases); Young's modulus 18% low and 21% (29 cases); index 1% high and 3% (34 cases); dielectric constant κ 3% low and 37% (76 cases); Tauc gap 13% low and 23% (31 cases, and 1 with no value). Over amorphous materials of all sorts, they were 1% high and 2% for 50 bond lengths, and 1% high and 13% for 53 coordination numbers. No formation energy or thermal conductivity was compared.", "properties": {"density": {"bar": "met", "least_change_taken_as_resolved": "12%"}, "Young's modulus": {"bar": "missed, with an error in a change of 21% (23% among films), against a bar of 11% and 64% for predicting no change", "least_change_taken_as_resolved": "26%"}, "refractive index": {"bar": "missed, with an error in a change of 4.1% among films, against a bar of 3.5% and 19% for predicting no change", "least_change_taken_as_resolved": "7%"}, "dielectric constant κ": {"bar": "missed, with an error in a change of 37% (45% among films), against a bar of 15% and 90% for predicting no change", "least_change_taken_as_resolved": "57%"}, "Tauc gap": {"bar": "missed, with an error in a change of 23%, against a bar of 9% and 39% for predicting no change", "least_change_taken_as_resolved": "26%"}, "mean bond length": {"bar": "missed, with an error in a change of 2.7% among films, against a bar of 2% and 22% for predicting no change", "least_change_taken_as_resolved": "4%"}, "mean coordination number": {"bar": "missed, with an error in a change of 13% (15% among films), against a bar of 10% and 69% for predicting no change", "least_change_taken_as_resolved": "17%"}}}, "known_limit": "In the comparison with measurements, five of nine films with much La or Zr had a calculated κ of 1.6 to 1.8 times the measured one, though two of LaLuO₃ had a third too little. So a rise in κ that comes from adding either may not be real.", "atoms_in_the_cell": {"Hf": 19, "La": 19, "N": 7, "O": 56}, "density_g_per_cm3": 7.732, "youngs_modulus_gpa": 94.315, "mean_coordination": 6.368, "mean_bond_length_angstrom": 2.314, "formation_energy_ev_per_atom": -3.509, "static_dielectric_constant": 23.393, "refractive_index": 2.144, "tauc_gap_ev": 4.288, "bulk_modulus_gpa": 101.886, "shear_modulus_gpa": 35.043, "electronic_dielectric_constant": 4.421, "hse06_gap_between_levels_at_gamma_ev": 3.884, "failures": [], "structure_from_the_learned_potential": {"cubic_cell_side_angstrom": 11.476, "positions_angstrom": {"Hf": [[1.658, 1.105, 0.781], [7.2, 9.603, 2.308], [4.268, 1.895, 3.904], [3.416, 9.688, 10.966], [5.911, 8.547, 6.281], [1.352, 11.306, 8.485], [9.477, 4.359, 3.964], [4.25, 2.582, 9.605], [6.48, 9.066, 10.096], [4.229, 11.429, 6.404], [4.31, 7.435, 1.409], [11.354, 4.85, 0.867], [9.916, 9.924, 7.7], [0.048, 5.501, 5.87], [2.74, 2.985, 6.873], [6.47, 4.482, 2.342], [8.848, 6.775, 0.578], [1.31, 3.169, 3.406], [10.79, 1.553, 10.311]], "La": [[0.63, 11.442, 5.002], [7.092, 0.631, 8.389], [5.884, 0.804, 0.648], [10.142, 2.377, 6.642], [8.726, 6.725, 8.182], [3.806, 5.674, 4.574], [3.19, 4.266, 0.692], [7.684, 3.835, 10.482], [6.812, 4.179, 6.112], [0.863, 7.608, 10.244], [4.632, 6.063, 8.572], [9.589, 1.587, 1.977], [7.537, 0.393, 4.921], [0.48, 4.516, 9.075], [2.273, 8.297, 6.677], [9.548, 10.078, 11.067], [3.517, 10.074, 3.327], [8.557, 7.44, 4.464], [0.854, 7.33, 3.11]], "N": [[10.508, 6.177, 4.175], [7.654, 5.2, 3.801], [4.756, 5.551, 1.884], [1.36, 4.836, 2.297], [2.971, 0.521, 4.85], [8.56, 8.219, 2.009], [1.683, 6.488, 5.241]], "O": [[6.167, 1.968, 9.979], [4.385, 7.183, 6.411], [4.861, 4.36, 10.282], [2.673, 3.605, 8.84], [7.808, 2.176, 6.951], [6.162, 10.636, 6.823], [7.443, 5.421, 0.728], [3.015, 10.507, 7.716], [7.138, 5.023, 8.5], [10.416, 8.694, 9.365], [5.36, 3.622, 3.87], [4.873, 8.032, 10.848], [8.934, 1.337, 11.045], [5.173, 0.46, 2.827], [8.064, 7.788, 10.539], [7.267, 10.232, 0.258], [7.028, 6.834, 6.138], [2.781, 3.359, 4.783], [10.242, 2.908, 8.96], [1.413, 1.066, 10.119], [6.888, 9.307, 4.379], [9.833, 5.288, 10.715], [0.401, 10.009, 7.102], [4.082, 1.576, 7.81], [9.883, 3.956, 1.985], [0.498, 1.376, 2.739], [3.349, 7.65, 3.154], [0.957, 3.955, 6.92], [4.341, 4.332, 6.773], [9.308, 4.551, 6.153], [1.222, 1.297, 7.073], [5.489, 1.419, 5.467], [1.784, 9.765, 9.921], [1.271, 9.548, 4.127], [3.587, 1.93, 11.323], [10.936, 6.886, 0.979], [4.226, 9.548, 5.494], [2.855, 2.295, 2.233], [11.091, 6.259, 7.721], [9.161, 8.461, 6.654], [1.409, 5.386, 11.023], [11.328, 3.504, 4.719], [9.507, 11.433, 6.339], [2.86, 10.957, 0.945], [5.074, 10.62, 10.204], [8.139, 11.352, 2.644], [10.704, 11.438, 9.067], [2.486, 7.05, 8.699], [8.946, 2.254, 4.211], [5.267, 9.138, 1.84], [6.138, 8.198, 8.319], [11.232, 0.181, 0.502], [2.572, 8.095, 0.551], [6.907, 2.783, 1.293], [8.161, 10.18, 9.08], [0.329, 2.871, 0.161]]}}, "structure_relaxed_by_dft": {"cubic_cell_side_angstrom": 11.469, "positions_angstrom": {"Hf": [[1.668, 1.108, 0.779], [7.205, 9.598, 2.319], [4.276, 1.906, 3.897], [3.42, 9.68, 10.961], [5.921, 8.546, 6.277], [1.336, 11.295, 8.477], [9.475, 4.336, 3.953], [4.236, 2.57, 9.591], [6.48, 9.058, 10.079], [4.245, 11.429, 6.401], [4.316, 7.428, 1.402], [11.352, 4.855, 0.87], [9.902, 9.91, 7.702], [0.049, 5.492, 5.871], [2.725, 2.986, 6.87], [6.472, 4.482, 2.337], [8.848, 6.763, 0.569], [1.319, 3.168, 3.405], [10.782, 1.545, 10.308]], "La": [[0.64, 11.442, 5.004], [7.117, 0.629, 8.402], [5.88, 0.79, 0.636], [10.124, 2.378, 6.653], [8.699, 6.716, 8.189], [3.81, 5.673, 4.569], [3.198, 4.265, 0.68], [7.644, 3.837, 10.47], [6.81, 4.175, 6.092], [0.869, 7.605, 10.22], [4.618, 6.062, 8.551], [9.608, 1.569, 1.965], [7.528, 0.4, 4.913], [0.48, 4.512, 9.072], [2.266, 8.317, 6.648], [9.532, 10.079, 11.08], [3.525, 10.063, 3.321], [8.55, 7.418, 4.467], [0.855, 7.34, 3.102]], "N": [[10.508, 6.156, 4.161], [7.659, 5.198, 3.808], [4.749, 5.544, 1.903], [1.362, 4.84, 2.304], [2.973, 0.539, 4.847], [8.56, 8.212, 2.008], [1.682, 6.472, 5.246]], "O": [[6.149, 1.965, 9.963], [4.377, 7.202, 6.391], [4.857, 4.347, 10.279], [2.668, 3.616, 8.829], [7.792, 2.183, 6.959], [6.171, 10.638, 6.833], [7.424, 5.426, 0.727], [3.002, 10.511, 7.688], [7.115, 5.016, 8.504], [10.41, 8.696, 9.373], [5.355, 3.643, 3.871], [4.887, 8.014, 10.844], [8.921, 1.316, 11.05], [5.193, 0.463, 2.837], [8.051, 7.78, 10.535], [7.248, 10.219, 0.267], [6.996, 6.809, 6.118], [2.777, 3.355, 4.785], [10.22, 2.907, 8.969], [1.409, 1.064, 10.109], [6.894, 9.297, 4.384], [9.824, 5.3, 10.708], [0.393, 9.997, 7.1], [4.052, 1.569, 7.801], [9.878, 3.941, 1.974], [0.511, 1.366, 2.735], [3.339, 7.645, 3.142], [0.941, 3.942, 6.91], [4.335, 4.337, 6.773], [9.301, 4.544, 6.148], [1.207, 1.304, 7.069], [5.484, 1.439, 5.468], [1.797, 9.767, 9.902], [1.289, 9.529, 4.159], [3.578, 1.929, 11.317], [10.944, 6.892, 0.976], [4.247, 9.565, 5.477], [2.863, 2.309, 2.234], [11.073, 6.25, 7.724], [9.136, 8.449, 6.648], [1.411, 5.371, 11.023], [11.325, 3.499, 4.718], [9.478, 11.426, 6.352], [2.871, 10.955, 0.95], [5.075, 10.611, 10.183], [8.178, 11.332, 2.651], [10.685, 11.443, 9.042], [2.48, 7.054, 8.675], [8.941, 2.253, 4.214], [5.275, 9.122, 1.851], [6.162, 8.179, 8.303], [11.228, 0.169, 0.496], [2.571, 8.089, 0.535], [6.864, 2.781, 1.285], [8.155, 10.155, 9.072], [0.324, 2.867, 0.163]]}}, "run_times": ["melt and quench on the learned potential PET-MAD-S 1.6 (with VASP's single points, to correct its pressure), 6 runs (96 to 104 atoms): 6,743 to 10,147 s each on 4 vCPUs (AMD EPYC).", "r²SCAN+rVV10 relaxation in VASP, 6 runs (96 to 104 atoms): 514 to 7,851 s each on 16 vCPUs (AMD EPYC, Intel Xeon).", "r²SCAN response to a field in VASP, 4 runs (101 to 104 atoms): 3,325 to 5,388 s each on 16 vCPUs (AMD EPYC, Intel Xeon).", "r²SCAN+rVV10 force constants in VASP, 4 runs (101 to 104 atoms): 1,448 to 3,294 s each on 16 vCPUs (AMD EPYC).", "r²SCAN+rVV10 elastic constants in VASP, 6 runs (96 to 104 atoms): 1,584 to 5,161 s each on 16 vCPUs (AMD EPYC, Intel Xeon).", "HSE06 levels in VASP, 4 runs (101 to 104 atoms): 514 to 854 s each on 16 vCPUs (AMD EPYC).", "r²SCAN optical spectrum in VASP, 4 runs (101 to 104 atoms): 1,507 to 1,788 s each on 16 vCPUs (AMD EPYC)."]}